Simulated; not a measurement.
{"formula": "Ra2AmOsO6", "space_group": "Fm-3m", "property": "magnetic ground state among collinear orders", "method": {"name": "r²SCAN", "program": "dft", "known_error": "On compounds of Ce, Yb and the actinides in our tests, it told rightly whether a magnet has a net moment or is an antiferromagnet in 29 of 41, and gave moments to 30 of 43 that have no magnetic order."}, "notes": ["The moments are spins alone, and a site's is that within a sphere whose radius is about 0.4 of its atom's shortest bond. That holds only a third to three quarters of a 4d or 5d ion's spin.", "The values with spin–orbit coupling rest on a further run, with no atom moved and the spins started along c. All the others leave it out.", "The polarisation is averaged over about 0.1 eV.", "Nearly all the compounds of Am and Ra from which the hull is built are copies of like elements' compounds, so a missing competing phase is likelier than usual.", "A partly filled 5f shell has several states in r²SCAN, and a calculation can end in one that is up to 0.1 eV per atom above the lowest, with another gap and another ranking of the magnetic orders. In our tests against measurement, r²SCAN bound trivalent americium too weakly, by about 0.8 eV for each Am atom, and tetravalent by 0.4. So it can make americium divalent where it really isn't.", "The moments on americium are the spins alone, without the orbital moment. In trivalent americium, the usual kind, the orbital moment cancels the spin, so americium may really have no moment.", "Without a U, r²SCAN can turn an insulating oxide or halide with moments into a metal.", "The magnetic orders were compared without spin–orbit coupling, which is strong on Os, and can change which is lowest.", "r²SCAN can give a metal moments that are too large, or that the real one lacks, and can choose the wrong order."], "caution": "Some of these results are doubtful; see the notes after them.", "structure": {"cell": {"a": 8.552}, "sites": [["Ra", "8c", 0.25, 0.25, 0.25], ["Am", "4a", 0, 0, 0], ["Os", "4b", 0.5, 0.5, 0.5], ["O", "24e", 0.268, 0, 0]], "relaxed_in": "r²SCAN", "starting_structure": "a guess, made by putting other elements into another crystal's structure, with its cell estimated from like compounds, by learned potentials and a fit to DFT's volumes"}, "values": {"magnetic_order": "ferrimagnetic", "kind_of_order_is_decided_in_this_method": true, "net_moment_μB_per_formula_unit": 3.0, "magnetisation_T": 0.22, "site_moments_μB": {"Am": 5.13, "Os": -1.29, "O": -0.12}, "spin_polarisation_at_fermi_level_percent": 100, "whole_band_gap_of_the_insulating_spin_eV": 2.7, "with_spin_orbit": {"sizes_of_spin_moments_μB": {"Am": 4.89, "Os": 1.21}, "net_spin_moment_μB_per_formula_unit": 2.92}, "without_it_on_the_same_k_points": {"sizes_of_spin_moments_μB": {"Am": 5.13, "Os": 1.29}, "net_spin_moment_μB_per_formula_unit": 3.0}, "list_of_orders": [{"order": "the ground state's order (spins opposed in all of the Am–Os pairs at 4.22 Å and all at 4.30 Å)", "energy_meV_per_magnetic_atom": 0}, {"order": "spins opposed in all of the Am–Os pairs at 4.22 Å and half at 4.30 Å", "energy_meV_per_magnetic_atom": 13.1}, {"order": "spins opposed in none of the Am–Os pairs at 4.22 Å and all at 4.30 Å", "energy_meV_per_magnetic_atom": 68}, {"order": "spins opposed in all of the Am–Os pairs at 4.22 Å and none at 4.30 Å", "energy_meV_per_magnetic_atom": 72}]}, "ground_state": {"method": "r²SCAN", "program": "dft", "energy_above_hull_meV_per_atom": 0}, "notes_on_the_results": {"notes": ["By their coarse meshes of k-points, the list's energies can be several meV off.", "Spins are opposed in all of the Am–Os pairs at 4.28 Å and in none of the Am–Am pairs at 6.05 Å. The pairs that O bridges at over 140° are Am–O–Os at 4.28 Å (180°), all opposed.", "This is the lowest state found from 20 collinear starts. The list's distances and energies, per Am or Os atom, are from rougher runs with fewer k-points, on one structure close to the final one. Some spins of a parallel start turned over by themselves, so there is no relaxed parallel state to compare with. The list leaves out further states, from +120 up.", "The state that parallel spins led to gains 79 meV per Am or Os atom on leaving the crystal's symmetry, under which the electrons share a degenerate level's orbitals equally. That comes from filling some of those orbitals rather than others, together with the distortion, and mostly from the filling if the atoms hardly move.", "A distortion to a lower symmetry strains the crystal by up to 1.2% and shifts atoms by up to 0.02 Å, which is averaged out in the structure that is given. Before that averaging, Am has 6 O (2 at 2.24 and 4 at 2.32 Å).", "It is a half-metal, with its gap in the minority spin. r²SCAN puts the filled 5f levels of americium too high and the empty ones too low, which can close a gap, and then makes its magnetic order and spin polarisation unreliable.", "Spin–orbit coupling takes the ground state's density of states at the Fermi level from 0.05 to 0.10 per eV per atom."]}}